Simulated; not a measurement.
{"material": "amorphous AlN", "defect": "Ni in place of Al", "method": "These results are calculated by density functional theory, in the hybrid HSE06 unless a key names another functional. The film is modelled by 6 periodic cells, with no surface, which were chosen from 12 for a low energy and a wide gap. First the learned potential PET-MAD-S 1.6 quenched them from the melt at about 100 K/ps, with springs to keep hot anions from pairing. r²SCAN then aged each by keeping whichever of over 100 local disturbances lowered it, and r²SCAN+rVV10 relaxed it to zero stress. Plain r²SCAN then relaxed its atoms once more. Each site is a random Al atom of a cell. The film only relaxes about the defect, and isn't melted or annealed with it, so an impurity that was there during growth may be bonded otherwise. Our plane-wave PAW DFT code relaxed each charge at fixed volume and spin, first in r²SCAN (500 eV) from distorted starts and from the neighbouring charges' structures, and then in HSE06 (450 eV) from the best of those, at the k-point (¼, ¼, ¼), with Γ too for the band edges. Spin–orbit coupling and zero-point motion are left out. Charged cells have Kumagai and Oba's correction, and vertical levels that of Gake et al., both in our own code, with the film's dielectric constants from perturbation theory in r²SCAN, at Γ in one to three of its cells.", "known_error": "In our tests, mostly on vacancies, H and main-group guests in oxides and nitrides, a site's thermodynamic level in HSE06 moved by 0.05 eV in VASP at the same structures (root mean square), by 0.2 in a cell four times as large, and by 0.2 with 60% more starts, which moved a mean of six sites by 0.1. Most hardly moved, and a few by 1 eV or more. Those starts moved HSE06's vertical levels by 0.4 eV, and formation energies in both HSE06 and r²SCAN by 0.2, apart from two sites in Si₃N₄. Where we compared them, HSE06's gaps of such cells lay from about 1.5 eV under measured ones (SiO₂ and AlN) to about 1 over (Nb₂O₅), so whether a level near an edge is in a real film's gap isn't settled.", "check_against_measurements": "We found no measured level of an identified defect in an amorphous nitride. In HSE06, eleven vertical levels in amorphous oxides were 0.9 eV from measured absorption, photoemission and detrapping energies (root mean square), which misses our bar of 0.6, though an absorption also has the attraction that these leave out. The error in a change was 1.2 eV, against 2.1 for predicting none. HSE06's thermodynamic levels in two silicate glasses failed against redox potentials in melts: under 80% of pairs were in order, and changes were worse than predicting none. A melt compensates each charge and these cells don't, and the errors follow the defect's charge, by about 1 eV for each unit.", "definitions": "A level is the Fermi level at which two relaxed charges are equal in energy, whatever barrier lies between them. A vertical level keeps the atoms of its first charge, and has no attraction between electron and hole. Each method's edges are its own highest filled and lowest empty levels of the same cell with nothing added. They can be tail states, and they and the film's own traps can lie on the miscoordinated atoms that a fast quench leaves. U is the level at which a charge gains an electron less that at which it loses one. It is given only at sites where every carrier is on or beside the defect, and the spin on the Ni changes in both steps with no bond between anions made or broken, so its mean needn't be the difference of the mean levels. A carrier counts as spread if under about half of it lies in a sphere of 15 atoms' volume. So small a cell can't hold a shallow, hydrogen-like state. A state with no unpaired electron is spin-restricted. Each method has its own state of each charge, which is the lowest that it found, except that one with a spread carrier has to be 0.7 eV lower to count, and one with a carrier trapped elsewhere 0.5 eV. Charges that weren't tried can be lower, as the film itself can trap further carriers. A bond is any contact within 0.45 Å of the covalent radii's sum that no third atom bridges at over 80°. Formation energies have the Fermi level at the method's own valence edge, and exchange atoms with fcc Ni and fcc Al. They leave out what the glass itself gained, where undoing the defect shows a gain. If the Ni held all the change, its formal valence would be the charge plus 3. An atom's spin or share is that in its Voronoi cell.", "charges_tried": ["+1", "0", "−1", "−2"], "site": "6 of 6", "place_angstrom": [4.19, 0.7, 9.64], "bonds_of_the_Al_that_was_there_in_r2scan": "N at 1.87, N at 1.89, N at 1.91, N at 1.92 Å", "the_host_cells_atoms_by_number_of_bonds_in_r2scan": {"Al": {"4": 51, "5": 3}, "N": {"3": 1, "4": 49, "5": 4}}, "structure_before_relaxing_made_from_the_r2scan_host": {"lattice_angstrom": [[10.345, -0.01, -0.03], [-0.01, 10.449, 0.136], [-0.03, 0.136, 10.866]], "positions_angstrom": {"Al1": [2.64, 5.75, 8.43], "Al2": [3.62, 6.28, 2.15], "Al3": [2.04, 7.48, 6.22], "Al4": [5.3, 8.12, 1.53], "Al5": [7.94, 7.96, 10.66], "Al6": [5.84, 3.14, 5.08], "Al7": [6.92, 2.48, 2.46], "Al8": [7.65, 4.36, 9.12], "Al9": [6.53, 1.86, 7.75], "Al10": [9.34, 6.82, 5.36], "Al11": [10.36, 9.59, 3.05], "Al12": [4.44, 0.67, 1.73], "Al13": [5.62, 0.11, 3.79], "Al14": [2.45, 4.37, 10.92], "Al15": [2.85, 9.92, 7.93], "Al16": [1.67, 7.42, 3.79], "Al17": [7.8, 7.5, 7.73], "Al18": [8.33, 1.03, 4.96], "Al19": [0.64, 2.03, 5.98], "Al20": [1.8, 2.66, 8.92], "Al21": [5.23, 5.73, 10.55], "Al22": [6.14, 2.59, 10.86], "Al23": [9.36, 6.73, 2.47], "Al24": [0.4, 8.05, 8.86], "Al25": [0.54, 1.56, 3.34], "Al26": [3.15, 2.39, 3.88], "Al27": [5.68, 9.65, 6.61], "Al28": [4.69, 4.04, 8.49], "Al29": [10.06, 10.11, 10.99], "Al30": [8.53, 9.84, 7.49], "Al31": [0.27, 9.4, 5.95], "Al32": [2.78, 9.32, 10.89], "Al33": [9.11, 4.09, 4.35], "Al34": [3.48, 5.15, 5.01], "Al35": [10.17, 5.59, 10.41], "Al36": [7.68, 0.61, 10.3], "Al37": [5.56, 6.44, 7.21], "Al38": [9.65, 2.34, 0.02], "Al39": [3.6, 1.76, 6.74], "Al40": [4.8, 7.65, 4.52], "Al41": [7.97, 4.5, 6.61], "Al42": [6.62, 5.7, 3.8], "Al43": [1.18, 4.6, 2.5], "Al44": [5.08, 8.02, 9.23], "Al45": [2.92, 10.09, 4.82], "Al46": [0.63, 4.9, 7.14], "Al47": [1.4, 7.38, 0.96], "Al48": [4.95, 3.97, 2.18], "Al49": [7.71, 8.61, 4.57], "Al50": [1.81, 1.55, 1.06], "Al51": [8.36, 4.76, 1.29], "Al52": [7.67, 10.29, 2.05], "Al53": [9.46, 1.95, 8.0], "N54": [5.98, 4.13, 9.87], "N55": [0.46, 7.91, 2.46], "N56": [3.27, 7.87, 1.24], "N57": [9.7, 2.33, 4.52], "N58": [6.03, 7.5, 10.78], "N59": [3.22, 0.49, 0.4], "N60": [3.07, 8.22, 4.76], "N61": [5.84, 9.87, 2.08], "N62": [0.7, 6.13, 8.79], "N63": [7.28, 4.28, 4.94], "N64": [0.55, 7.65, 5.19], "N65": [1.05, 10.38, 4.45], "N66": [7.84, 1.72, 0.98], "N67": [8.13, 6.94, 3.87], "N68": [2.37, 2.3, 5.52], "N69": [3.87, 0.68, 3.49], "N70": [0.99, 8.83, 10.5], "N71": [4.44, 6.21, 8.76], "N72": [2.98, 4.07, 9.14], "N73": [9.6, 5.1, 5.93], "N74": [1.31, 5.5, 0.75], "N75": [8.6, 8.37, 6.25], "N76": [0.31, 0.53, 1.61], "N77": [4.03, 4.94, 0.94], "N78": [1.45, 8.81, 7.45], "N79": [6.04, 1.22, 9.56], "N80": [8.82, 8.44, 8.93], "N81": [5.07, 6.1, 5.5], "N82": [7.96, 3.04, 7.82], "N83": [8.89, 6.48, 0.65], "N84": [5.23, 2.29, 1.53], "N85": [1.81, 2.74, 2.59], "N86": [3.94, 10.38, 6.47], "N87": [1.17, 2.86, 10.68], "N88": [6.04, 8.19, 7.69], "N89": [8.58, 10.01, 3.69], "N90": [6.69, 1.64, 4.13], "N91": [2.9, 1.29, 8.42], "N92": [3.86, 9.33, 9.39], "N93": [2.34, 5.64, 6.58], "N94": [5.27, 6.83, 2.89], "N95": [7.3, 5.74, 7.82], "N96": [5.13, 2.9, 6.97], "N97": [8.31, 9.46, 0.56], "N98": [9.69, 4.82, 2.73], "N99": [4.41, 3.75, 4.01], "N100": [9.81, 0.56, 6.61], "N101": [7.1, 0.41, 6.77], "N102": [9.38, 1.06, 9.64], "N103": [6.82, 4.38, 2.23], "N104": [5.96, 9.05, 4.88], "N105": [8.92, 4.17, 10.49], "N106": [0.53, 3.06, 7.61], "N107": [2.39, 5.72, 3.46], "Ni108": [4.19, 0.7, 9.64]}}, "gap_in_hse06_ev": 3.47, "gap_in_r2scan_ev": 2.75, "levels": [{"charges": "+1/0", "above_valence_edge_in_hse06_ev": 0.53, "below_conduction_edge_in_hse06_ev": 2.94, "above_valence_edge_in_r2scan_ev": 0.06, "notes_on_hse06": ["Here a carrier lies mainly on the film's atoms beyond the defect's first neighbours at charge +1, in a trap that the film has anyway or that the defect made."]}, {"charges": "0/−1", "above_valence_edge_in_hse06_ev": 0.7, "below_conduction_edge_in_hse06_ev": 2.77, "above_valence_edge_in_r2scan_ev": 0.5}, {"charges": "−1/−2", "above_valence_edge_in_hse06_ev": 2.84, "below_conduction_edge_in_hse06_ev": 0.63, "above_valence_edge_in_r2scan_ev": 2.08}], "vertical_levels": [{"from_charge": "0", "to_charge": "−1", "above_valence_edge_in_hse06_ev": 1.35, "below_conduction_edge_in_hse06_ev": 2.12}, {"from_charge": "−1", "to_charge": "−2", "above_valence_edge_in_hse06_ev": 3.97, "below_conduction_edge_in_hse06_ev": -0.5, "notes_on_hse06": ["Here it lies within the conduction band."]}, {"from_charge": "−2", "to_charge": "−1", "above_valence_edge_in_hse06_ev": 1.47, "below_conduction_edge_in_hse06_ev": 2.0}], "u_by_charge_in_hse06_ev": {"−1": 2.14}, "states_in_hse06": [{"charge": "+1", "unpaired_electrons": 4, "carriers": "some trapped elsewhere in the film", "lowest_of_the_charges_tried_at_fermi_levels": "below 0.53 eV", "formation_energy_in_r2scan_ev": 4.54, "correction_included_in_hse06_ev": 0.25, "bonds_of_the_added_Ni": "N at 1.92, N at 1.96, N at 1.96, N at 1.97 Å", "atoms_with_most_spin": [{"atom": "Ni108", "spin": 1.91}, {"atom": "N81", "spin": 0.79, "from_the_added_atom_angstrom": 6.6, "bonds": "Al at 1.85, Al at 1.92, Al at 1.96 Å"}, {"atom": "N91", "spin": 0.29, "from_the_added_atom_angstrom": 1.9, "bonds": "Al at 1.84, Al at 1.90, Al at 1.91, Ni at 1.92 Å"}, {"atom": "N92", "spin": 0.24, "from_the_added_atom_angstrom": 2.0, "bonds": "Al at 1.80, Al at 1.84, Al at 1.86, Ni at 1.96 Å"}], "other_minima": [{"uncorrected_energy_over_this_in_hse06_ev": 0.01, "unpaired_electrons": 2}, {"uncorrected_energy_over_this_in_hse06_ev": 0.06, "unpaired_electrons": 2}, {"uncorrected_energy_over_this_in_hse06_ev": 1.22, "unpaired_electrons": 0, "carriers": "on or beside the defect"}], "unpaired_electrons_tried_in_either_method": [0, 2, 4], "starts": {"HSE06": 5, "r²SCAN": 20}, "largest_force_ev_per_angstrom": 0.02, "relaxed_positions_of_atoms_that_moved_over_0.15_angstrom": {"Al34": [3.3, 5.0, 5.03], "Al42": [6.78, 5.7, 3.54], "N63": [7.2, 4.41, 4.92], "N68": [2.39, 2.45, 5.53], "N81": [4.79, 6.1, 5.7]}}, {"charge": "0", "unpaired_electrons": 3, "carriers": "on or beside the defect", "lowest_of_the_charges_tried_at_fermi_levels": "above 0.53 eV and below 0.70 eV", "formation_energy_in_r2scan_ev": 4.6, "bonds_of_the_added_Ni": "N at 1.92, N at 1.96, N at 1.97, N at 1.97 Å", "atoms_with_most_spin": [{"atom": "Ni108", "spin": 1.91}, {"atom": "N91", "spin": 0.3, "from_the_added_atom_angstrom": 1.9, "bonds": "Al at 1.84, Al at 1.91, Al at 1.91, Ni at 1.92 Å"}, {"atom": "N92", "spin": 0.23, "from_the_added_atom_angstrom": 2.0, "bonds": "Al at 1.81, Al at 1.84, Al at 1.86, Ni at 1.97 Å"}, {"atom": "N59", "spin": 0.22, "from_the_added_atom_angstrom": 2.0, "bonds": "Al at 1.82, Al at 1.86, Al at 1.88, Ni at 1.96 Å"}], "other_minima": [{"uncorrected_energy_over_this_in_hse06_ev": 0.2, "unpaired_electrons": 1}], "unpaired_electrons_tried_in_either_method": [1, 3], "starts": {"HSE06": 2, "r²SCAN": 19}, "largest_force_ev_per_angstrom": 0.023}, {"charge": "−1", "unpaired_electrons": 2, "carriers": "on or beside the defect", "lowest_of_the_charges_tried_at_fermi_levels": "above 0.70 eV and below 2.84 eV", "formation_energy_in_r2scan_ev": 5.11, "correction_included_in_hse06_ev": 0.14, "bonds_of_the_added_Ni": "N at 2.01, N at 2.02, N at 2.04, N at 2.06 Å", "atoms_with_most_spin": [{"atom": "Ni108", "spin": 1.65}], "unpaired_electrons_tried_in_either_method": [0, 2], "starts": {"HSE06": 1, "r²SCAN": 11}, "largest_force_ev_per_angstrom": 0.025, "relaxed_positions_of_atoms_that_moved_over_0.15_angstrom": {"N79": [6.22, 1.23, 9.52], "N91": [2.76, 1.25, 8.38]}}, {"charge": "−2", "unpaired_electrons": 1, "carriers": "on or beside the defect", "lowest_of_the_charges_tried_at_fermi_levels": "above 2.84 eV", "formation_energy_in_r2scan_ev": 7.18, "correction_included_in_hse06_ev": 0.65, "bonds_of_the_added_Ni": "N at 1.98, N at 2.03, N at 2.15, N at 2.16, Al at 2.52 Å", "atoms_with_most_spin": [{"atom": "Ni108", "spin": 1.08}], "unpaired_electrons_tried_in_either_method": [1, 3], "starts": {"HSE06": 1, "r²SCAN": 14}, "largest_force_ev_per_angstrom": 0.024, "relaxed_positions_of_atoms_that_moved_over_0.15_angstrom": {"Al28": [4.55, 3.34, 8.72], "N71": [4.36, 6.38, 8.82], "N79": [6.29, 1.18, 9.48], "N91": [2.76, 1.32, 8.34], "Ni108": [4.32, 0.99, 9.59]}}]}